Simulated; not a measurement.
{"formula": "RhSbO4", "space_group": "I4_1md", "property": "orbital make-up of the electronic states", "method": {"name": "r²SCAN, with Löwdin's projections of the states", "program": "our DFT code", "known_error": "In our tests on 61 crystals, our DFT code and VASP agreed within 0.05 eV on a centre and 1 point on a share nine times in ten, but another choice of orbitals often changes a share by 10 to 60% of itself, and typically moves a centre by 0.1 eV, or by 0.3 for an early metal's d and 0.7 for a metal's p."}, "notes": ["Our DFT code projects the states on free atoms' orbitals, made orthogonal by Löwdin's method, and our own script averages over energy, so counts and shares are approximate.", "A shell's centre is the mean energy of the middle 80% of its filled states, over all its element's atoms, and its marks are the means around their 10% and 90% points. Its count includes its share of the bonds, so a formally empty shell has one too.", "What a shell has below the lowest energy that is counted, as in the 2s bands of N, O and F, is left out, so its count can be short.", "Energies are from the valence-band top, and states are counted down to −12 eV, or −17 for Sb 5s. A shell may have gaps between its marks, so its centre is a mean and needn't be a level. Weight in a distant band can pull a mark far out, and the centre too.", "The shares of the highest filled and the lowest empty state are means over any states that are degenerate with them. Those within 0.3 eV can differ, since a flatter band nearby can outweigh that state.", "The rest of the states lies in shells that aren't named, such as most elements' outer s, or in no orbital, as between the atoms. Most metals' empty p shells aren't projected on, so their neighbours' counts and shares take in part of that weight.", "These states are calculated without spin–orbit coupling, which would split Sb 5p."], "caution": "The crystal's structure or ground state is in some doubt; see the notes after the results.", "structure": {"cell": {"a": 6.553, "c": 6.245}, "sites": [["Rh", "4a", 0, 0, 0], ["Sb", "4a", 0, 0, 0.4926], ["O", "8b", 0, 0.192, 0.7406], ["O", "8b", 0, 0.1924, 0.2511]], "relaxed_in": "r²SCAN", "starting_structure": "a calculated one from the Materials Project"}, "values": {"filled_shells": {"Rh 4d": {"electrons_per_atom": 7.2, "centre_eV": -2.71, "lower_mark_eV": -6.8, "upper_mark_eV": -0.4}, "Sb 5s": {"electrons_per_atom": 0.7, "centre_eV": -9.98, "lower_mark_eV": -11.5, "upper_mark_eV": -4.3}, "Sb 5p": {"electrons_per_atom": 1.1, "centre_eV": -6.98, "lower_mark_eV": -8.7, "upper_mark_eV": -3.7}, "O 2p": {"electrons_per_atom": 5.0, "centre_eV": -4.9, "lower_mark_eV": -8.1, "upper_mark_eV": -2.3}}, "shares_within_0.3_eV_of_the_valence_band_top_percent": {"Rh 4d": 62, "O 2p": 35, "Sb 5p": 1, "the rest": 2}, "shares_within_0.3_eV_of_the_conduction_band_bottom_percent": {"Sb 5s": 35, "O 2p": 28, "Rh 4d": 8, "Sb 5p": 4, "the rest": 25}, "shares_of_the_highest_filled_state_percent": {"Rh 4d": 60, "O 2p": 39, "the rest": 1}, "shares_of_the_lowest_empty_state_percent": {"Sb 5s": 34, "O 2p": 26, "Rh 4d": 9, "Sb 5p": 4, "the rest": 27}}, "ground_state": {"method": "r²SCAN", "program": "our DFT code", "energy_above_hull_meV_per_atom": 0, "magnetic_order": "none"}, "notes_on_the_results": {"notes": ["The remaining notes are on the crystal's structure and ground state.", "An estimate puts this formula's other structure higher. It rests on a stored DFT result in our DFT code's r²SCAN+D4, shifted by a fit to the scale of our DFT code's r²SCAN. Only the shift depends on a structure that a learned potential relaxed.", "In our tests on compounds of Rh, Ir, Pd, Pt or Au with oxygen or a halogen, so narrow a gap in r²SCAN was typically 45 to 65% narrower than HSE06's, which may itself be too wide."]}, "run_times": {"this_property": ["Our DFT code, r²SCAN single point with density of states (12 atoms, 7×7×7 k-mesh, 12×12×12 k-mesh for the density of states): 16 s on 16 vCPUs (AMD EPYC)."]}}